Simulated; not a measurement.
{"material": "amorphous LaScO₃", "nominal_atomic_percent": {"La": 20.0, "O": 60.0, "Sc": 20.0}, "how_its_cells_were_made": "The learned potential PET-MAD-S 1.6 cooled 6 melts of about 100 atoms (starting temperature 3600 to 4000 K) at 80 to 88 K/ps, with its pressure corrected to DFT's, to 45% of their starting temperature, and then to 300 K in a few ps. VASP, in r²SCAN+rVV10 without spin, then relaxed each glass's atoms and volume at 0 K. Springs kept the hot anions from pairing. So fast a quench leaves more disorder than a real glass has, and the composition may really crystallise or unmix.", "cell": "Number 4 of 6. One cell's values scatter about the glass's.", "atoms_in_the_cell": {"La": 20, "O": 60, "Sc": 20}, "structure": {"method": "A learned potential's quench, last relaxed in r²SCAN+rVV10 by our DFT code.", "cubic_cell_side_angstrom": 11.36, "positions_angstrom": {"La": [[1.94, 3.46, 10.81], [4.96, 1.88, 1.76], [9.61, 2.32, 5.64], [1.79, 7.8, 4.9], [7.93, 5.46, 7.72], [0.2, 4.54, 7.93], [2.23, 11.07, 0.41], [5.9, 3.72, 4.97], [2.04, 7.08, 11.11], [5.59, 7.39, 10.28], [3.62, 5.4, 7.96], [2.81, 9.32, 8.08], [6.07, 3.27, 9.91], [8.13, 7.41, 4.6], [4.49, 9.03, 2.35], [3.17, 1.56, 7.84], [10.25, 10.26, 5.96], [7.88, 9.11, 1.11], [7.53, 11.36, 3.87], [7.67, 4.78, 1.8]], "O": [[5.42, 4.02, 0.87], [3.03, 11.06, 6.33], [2.81, 1.94, 0.97], [0.89, 8.95, 6.78], [7.42, 10.29, 10.39], [3.44, 3.72, 3.16], [5.86, 5.51, 3.26], [0.98, 9.11, 0.85], [3.26, 11.23, 9.53], [9.13, 11.3, 1.37], [10.13, 7.39, 5.92], [9.9, 8.21, 0.28], [9.27, 5.48, 3.44], [5.76, 11.02, 5.6], [11.31, 2.86, 9.6], [7.31, 3.1, 6.79], [0.54, 4.06, 3.83], [4.0, 7.94, 6.28], [5.97, 8.41, 4.32], [0.77, 0.77, 2.18], [4.16, 6.91, 0.76], [5.75, 1.62, 3.83], [8.3, 0.45, 6.19], [10.56, 0.54, 4.27], [8.29, 4.54, 9.97], [1.71, 5.36, 9.5], [3.52, 7.01, 3.43], [0.34, 11.31, 10.37], [2.19, 1.82, 4.41], [9.07, 9.04, 3.17], [9.85, 4.58, 6.33], [10.21, 6.31, 8.84], [4.68, 2.1, 6.19], [3.53, 7.39, 9.28], [4.45, 9.7, 0.08], [0.53, 9.51, 3.96], [11.2, 3.03, 1.33], [7.44, 6.8, 0.59], [8.6, 2.19, 3.58], [0.23, 6.88, 3.09], [5.66, 9.48, 8.41], [9.96, 5.22, 0.53], [3.26, 10.85, 3.18], [5.98, 1.16, 11.21], [6.31, 10.51, 2.16], [10.99, 0.89, 7.13], [6.65, 6.02, 5.88], [5.75, 5.43, 8.88], [1.82, 5.04, 1.19], [3.8, 3.36, 9.37], [8.94, 1.59, 9.79], [9.9, 9.58, 8.59], [7.76, 8.99, 6.52], [4.01, 4.99, 5.63], [8.39, 2.6, 0.86], [7.8, 7.5, 9.23], [2.04, 3.45, 7.01], [1.2, 5.75, 5.92], [5.66, 1.13, 8.61], [0.88, 8.4, 9.44]], "Sc": [[10.98, 8.64, 2.39], [11.0, 9.46, 10.5], [9.68, 3.36, 10.91], [10.76, 5.64, 4.88], [7.82, 9.33, 8.56], [5.74, 9.2, 6.29], [4.07, 0.6, 4.86], [10.09, 1.47, 2.3], [5.32, 10.94, 9.97], [4.12, 5.36, 2.1], [2.31, 3.97, 5.09], [10.66, 1.0, 9.04], [4.92, 6.69, 4.85], [9.08, 6.51, 10.61], [7.97, 0.78, 11.3], [6.5, 1.22, 6.88], [11.27, 5.05, 2.06], [1.24, 0.06, 3.91], [10.9, 7.92, 7.88], [1.68, 2.68, 2.57]]}}, "density": {"method": "The volume that VASP's r²SCAN+rVV10 gave after the learned potential's quench.", "known_error": "It was 4% from the measured density (root mean square) in 45 oxide glasses and dense films.", "g_per_cm3": 5.25}, "thermal_conductivity": {"method": "Calculated by the harmonic theory of Allen and Feldman, in r²SCAN+rVV10 without spin, by our plane-wave PAW DFT code. That relaxed the cell's atoms again at its volume, to 0.003 eV/Å, and found its force constants by perturbation theory, at 500 eV and Γ. They were interpolated to 4×4×4 wavevectors, with the long-ranged forces of the Born charges. A mode's diffusivity sums its couplings to the others by the heat flux, and we gave that sum's delta function a Gaussian's standard deviation of 0.99 meV, which is four spacings of the lower half of the modes. The modes have Bose–Einstein statistics, and the structure is frozen at every temperature. Anharmonicity, the long free paths of sound waves, any electrons' heat and a film's interfaces are left out.", "known_error": "It usually reads low, and it failed its check on films. For about 55 bulk oxide glasses at room temperature, it gave a median 0.8 of the measured value, and 0.65 to 1.1 for eight in ten. About a quarter of those were measured as diffusivities, which we multiplied by our own heat capacities. For 19 oxide and nitride films the median was 0.8 too, but that range was 0.5 to 1.6, and it predicted the changes between one laboratory's films no better than assuming none. In–Zn and In–Ga–Zn oxides read 0.45 to 0.75, and no oxide of Hf or Zr could be checked. Other temperatures are nearly unchecked, and the cold values can be much lower still, as Si₃N₄'s was at 100 K.", "cautions": ["Some of these results are doubtful; see the notes after them."], "at_300_k_w_per_m_k": 0.848, "along_x_y_and_z_at_300_k_w_per_m_k": [0.809, 0.864, 0.87], "by_temperature_w_per_m_k": {"100 K": 0.434, "150 K": 0.605, "200 K": 0.721, "250 K": 0.797, "300 K": 0.848, "400 K": 0.907, "500 K": 0.938, "600 K": 0.957}, "notes_on_the_results": {"cautions": ["In this cell, some interpolated modes away from Γ are imaginary, and are left out."]}}, "dielectric_response": {"method": "Perturbation theory in r²SCAN+rVV10 by our DFT code, on a shifted 2×2×2 mesh, with the ions' part from the harmonic modes at Γ. One soft mode can dominate that part in a cell.", "known_error": "These weren't themselves checked against measurements. In 356 oxide cells both constants were a median 2% above those of a method in VASP, whose static constant erred by about 25% against measured oxides. That one was 1.6 to 1.8 times too high for five of nine films with much La or Zr, and only 0.4 to 0.6 of the four highest measured constants, those of Nb₂O₅, SrTa₂O₆, LaLuO₃ and a bismuth borate.", "electronic_dielectric_constant": 4.31, "static_dielectric_constant": 24.0, "mean_born_charges_e": {"La": 4.12, "O": -2.58, "Sc": 3.63}}, "run_times": ["r²SCAN+rVV10 relaxation, perturbation theory with a field and Allen–Feldman sums in our DFT code (100 atoms): 591 s on 16 vCPUs (AMD EPYC)."]}